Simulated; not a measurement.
{"formula": "ZnSn2As3", "space_group": "Cc", "property": "Bader charges", "method": {"name": "r²SCAN+rVV10, with Bader's analysis of the density", "program": "our DFT code", "known_error": "In our tests on over 100 crystals, our DFT code's and VASP's mean charges of an element differed by 0.01 e in the median, and by about 0.3 e at most, in perchlorates, where our DFT code's match a calculation with all the electrons."}, "notes": ["A Bader charge is not an oxidation state: in a salt it's usually smaller, and in an alloy it also counts how the atoms share the space.", "Our own script averages the atoms' charges, and gives any maximum of the density on a bond between two like atoms of a non-metal or metalloid to those atoms.", "Electrons between the atoms, as in an electride, count as an atom's unless the density has a maximum there.", "The values leave out spin–orbit coupling."], "values": {"mean_charges_e": {"Zn": 0.57, "Sn": 0.73, "As": -0.68}, "mean_basin_volumes_Å3": {"Zn": 16.7, "Sn": 26.3, "As": 30.6}}, "structure": {"cell": {"a": 7.171, "b": 12.522, "c": 7.715, "beta": 111.56}, "sites": [["Zn", "4a", 0, 0.0826, 0], ["Sn", "4a", 0.0064, 0.239, 0.5041], ["Sn", "4a", 0.0154, 0.4182, 0.9906], ["As", "4a", 0.3732, 0.0856, 0.1148], ["As", "4a", 0.4024, 0.2553, 0.6309], ["As", "4a", 0.4078, 0.4317, 0.1578]], "relaxed_in": "r²SCAN+rVV10", "starting_structure": "a calculated one from the Alexandria database"}, "ground_state": {"method": "r²SCAN+rVV10", "program": "our DFT code", "energy_above_hull_meV_per_atom": 111, "magnetic_order": "none"}, "run_times": {"this_property": ["Our DFT code, r²SCAN+rVV10 single point with Bader charges (12 atoms, 294 k-points): 36 s on 16 vCPUs (AMD EPYC)."]}}